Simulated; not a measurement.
{"formula": "Sc3HgO", "space_group": "Pm-3m", "property": "orbital make-up of the electronic states", "method": {"name": "r²SCAN, with Löwdin's projections of the states", "program": "our DFT code", "known_error": "In our tests on 61 crystals, our DFT code and VASP agreed within 0.05 eV on a centre and 1 point on a share nine times in ten, but another choice of orbitals often changes a share by 10 to 60% of itself, and typically moves a centre by 0.1 eV, or by 0.3 for an early metal's d and 0.7 for a metal's p."}, "notes": ["Our DFT code projects the states on free atoms' orbitals, made orthogonal by Löwdin's method, and our own script averages over energy, so counts and shares are approximate.", "A shell's centre is the mean energy of the middle 80% of its filled states, over all its element's atoms, and its marks are the means around their 10% and 90% points. Its count includes its share of the bonds, so a formally empty shell has one too.", "What a shell has below the lowest energy that is counted, as in the 2s bands of N, O and F, is left out, so its count can be short.", "Energies are from the Fermi level, and states are counted down to −12 eV, or −17 for Hg 5d. A shell may have gaps between its marks, so its centre is a mean and needn't be a level. Weight in a distant band can pull a mark far out, and the centre too.", "Densities of states are of both spins, and are converged to about 5%, except beside narrow peaks and in dips. Those at the Fermi level are averaged over about 0.1 eV, so beside a steep edge they take in its tail.", "The rest of the states lies in shells that aren't named, such as most elements' outer s, or in no orbital, as between the atoms. Most metals' empty p shells aren't projected on, so their neighbours' counts and shares take in part of that weight.", "The d shell of Sc is wide enough to take in part of the neighbours' states, so its weight in the filled states and at the Fermi level can be too high.", "These states are calculated without spin–orbit coupling, which would split Hg 5d."], "structure": {"cell": {"a": 4.397}, "sites": [["Sc", "3c", 0, 0.5, 0.5], ["Hg", "1a", 0, 0, 0], ["O", "1b", 0.5, 0.5, 0.5]], "relaxed_in": "r²SCAN", "starting_structure": "a calculated one from the Open Quantum Materials Database"}, "values": {"filled_shells": {"Sc 3d": {"electrons_per_atom": 1.9, "centre_eV": -2.14, "lower_mark_eV": -7.2, "upper_mark_eV": -0.3}, "Hg 5d": {"electrons_per_atom": 9.8, "centre_eV": -7.81, "lower_mark_eV": -8.0, "upper_mark_eV": -7.5}, "O 2p": {"electrons_per_atom": 4.9, "centre_eV": -7.13, "lower_mark_eV": -8.0, "upper_mark_eV": -6.4}}, "states_at_the_fermi_level_per_eV_per_atom": 0.44, "mean_states_per_eV_per_atom_in_ranges_from_the_fermi_level": {"−1.5 to 0 eV": 0.54, "−0.3 to 0 eV": 0.41, "0 to 0.3 eV": 0.48, "0 to 1.5 eV": 0.99}, "shares_at_the_fermi_level_percent": {"Sc 3d": 94, "Hg 5d": 2, "O 2p": 1, "the rest": 3}, "states_at_the_fermi_level_per_eV_per_atom_of_its_element": {"Sc 3d": 0.69, "Hg 5d": 0.045, "O 2p": 0.022}}, "ground_state": {"method": "r²SCAN", "program": "our DFT code", "energy_above_hull_meV_per_atom": 0, "magnetic_order": "none"}, "notes_on_the_results": {"notes": ["Within 1.5 eV of the Fermi level the density of states, per eV and atom and averaged over about 0.1 eV, is highest (1.77) at +0.95 eV. Within 1.5 eV of the Fermi level it is lowest (0.16) at −0.60 eV."]}, "run_times": {"this_property": ["Our DFT code, r²SCAN single point with density of states (5 atoms, 8×8×8 k-mesh, 15×15×15 k-mesh for the density of states): 16 s on 4 vCPUs (Intel Xeon)."]}}